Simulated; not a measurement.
{"formula": "NaSrTaS4", "space_group": "P2_1/m", "property": "electric field gradients and quadrupole couplings", "method": {"name": "r²SCAN+rVV10", "program": "dft", "known_error": "In our tests on 74 crystals, 83 quadrupole couplings of various elements lay typically 10% from the measured ones, and within 25% four times in five, though small ones can be far off."}, "notes": ["The gradients are for atoms at rest. Vzz is the tensor's principal value of largest size. A coupling is the size of eQVzz/h, for the isotope's tabulated quadrupole moment Q (Stone, IAEA, INDC(NDS)-0833, 2021). A site's number counts its element's sites in the structure's order.", "Spin–orbit coupling is left out, which can move the gradients at and beside Ta. In our tests it moved some heavy elements' by next to nothing, and Bi's in Bi₂Se₃ by over half.", "The remaining notes are on the crystal's structure and ground state.", "The gap in r²SCAN+rVV10 is typically 20 to 30% too narrow, by our tests."], "caution": "Some of these results are doubtful; see the notes after them.", "structure": {"cell": {"a": 6.746, "b": 6.8, "c": 8.117, "beta": 108.02}, "sites": [["Na", "2e", 0.2165, 0.25, 0.049], ["Sr", "2e", 0.256, 0.25, 0.5612], ["Ta", "2e", 0.7624, 0.25, 0.1876], ["S", "2e", 0.5677, 0.25, 0.3721], ["S", "2e", 0.5778, 0.25, 0.905], ["S", "4f", 0.0098, 0.0056, 0.7462]], "relaxed_in": "r²SCAN+rVV10", "starting_structure": "a calculated one from the Alexandria database"}, "values": {"sites": {"Na": {"Vzz_1e21_V_per_m2": -0.42, "asymmetry": 0.94, "Vzz_axis": "at 15° to its shortest bond (to S)", "isotope": "23Na", "quadrupole_coupling_size_MHz": 1.07, "highest_NQR_line_MHz": 0.608}, "Sr": {"Vzz_1e21_V_per_m2": 3.26, "asymmetry": 0.95, "isotope": "87Sr", "quadrupole_coupling_size_MHz": 24.1, "highest_NQR_line_MHz": 3.7}, "Ta": {"Vzz_1e21_V_per_m2": 12.3, "asymmetry": 0.73, "isotope": "181Ta", "quadrupole_coupling_size_MHz": 945, "highest_NQR_line_MHz": 191}, "S1": {"Vzz_1e21_V_per_m2": 1.43, "asymmetry": 0.34, "isotope": "33S", "quadrupole_coupling_size_MHz": 2.41, "highest_NQR_line_MHz": 1.23}, "S2": {"Vzz_1e21_V_per_m2": -0.92, "asymmetry": 0.55, "isotope": "33S", "quadrupole_coupling_size_MHz": 1.54, "highest_NQR_line_MHz": 0.811}, "S3": {"Vzz_1e21_V_per_m2": -1.2, "asymmetry": 0.31, "isotope": "33S", "quadrupole_coupling_size_MHz": 2.01, "highest_NQR_line_MHz": 1.02}}}, "ground_state": {"method": "r²SCAN+rVV10", "program": "dft", "energy_above_hull_meV_per_atom": 24, "magnetic_order": "none"}, "notes_on_the_results": {"notes": ["Where the asymmetry is near 1, Vzz's sign and axis say little."]}, "run_times": {"this_property": ["r²SCAN+rVV10 single point with electric field gradients (14 atoms, 120 k-points): 10 s on 16 vCPUs (Intel Xeon)."]}}